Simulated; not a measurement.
{"formula": "Pd3(AsO4)2", "space_group": "P-1", "property": "orbital make-up of the electronic states", "method": {"name": "r²SCAN, with Löwdin's projections of the states", "program": "our DFT code", "known_error": "In our tests on 61 crystals, our DFT code and VASP agreed within 0.05 eV on a centre and 1 point on a share nine times in ten, but another choice of orbitals often changes a share by 10 to 60% of itself, and typically moves a centre by 0.1 eV, or by 0.3 for an early metal's d and 0.7 for a metal's p."}, "notes": ["Our DFT code projects the states on free atoms' orbitals, made orthogonal by Löwdin's method, and our own script averages over energy, so counts and shares are approximate.", "A shell's centre is the mean energy of the middle 80% of its filled states, over all its element's atoms, and its marks are the means around their 10% and 90% points. Its count includes its share of the bonds, so a formally empty shell has one too.", "What a shell has below the lowest energy that is counted, as in the 2s bands of N, O and F, is left out, so its count can be short.", "Energies are from the valence-band top, and states are counted down to −12 eV, or −17 for As 4s. A shell may have gaps between its marks, so its centre is a mean and needn't be a level. Weight in a distant band can pull a mark far out, and the centre too.", "The shares of the highest filled and the lowest empty state are means over any states that are degenerate with them. Those within 0.3 eV can differ, since a flatter band nearby can outweigh that state.", "The rest of the states lies in shells that aren't named, such as most elements' outer s, or in no orbital, as between the atoms. Most metals' empty p shells aren't projected on, so their neighbours' counts and shares take in part of that weight."], "caution": "The crystal's structure or ground state is in some doubt; see the notes after the results.", "values": {"filled_shells": {"Pd 4d": {"electrons_per_atom": 8.5, "centre_eV": -1.8, "lower_mark_eV": -5.8, "upper_mark_eV": -0.4}, "As 4s": {"electrons_per_atom": 0.6, "centre_eV": -10.21, "lower_mark_eV": -10.6, "upper_mark_eV": -5.3}, "As 4p": {"electrons_per_atom": 1.2, "centre_eV": -6.32, "lower_mark_eV": -7.6, "upper_mark_eV": -2.3}, "O 2p": {"electrons_per_atom": 4.9, "centre_eV": -4.45, "lower_mark_eV": -7.8, "upper_mark_eV": -1.6}}, "shares_within_0.3_eV_of_the_valence_band_top_percent": {"Pd 4d": 72, "O 2p": 21, "the rest": 7}, "shares_within_0.3_eV_of_the_conduction_band_bottom_percent": {"Pd 4d": 57, "O 2p": 24, "As 4s": 3, "As 4p": 2, "the rest": 13}, "shares_of_the_highest_filled_state_percent": {"Pd 4d": 71, "O 2p": 22, "the rest": 6}, "shares_of_the_lowest_empty_state_percent": {"Pd 4d": 57, "O 2p": 26, "As 4s": 4, "the rest": 12}}, "structure": {"cell": {"a": 5.269, "b": 6.293, "c": 6.382, "alpha": 75.84, "beta": 88.47, "gamma": 64.9}, "sites": [["Pd", "1a", 0, 0, 0], ["Pd", "2i", 0.253, 0.182, 0.3327], ["As", "2i", 0.3353, 0.3143, 0.7938], ["O", "2i", 0.1392, 0.5908, 0.6369], ["O", "2i", 0.1648, 0.2322, 0.0152], ["O", "2i", 0.3542, 0.7026, 0.1326], ["O", "2i", 0.3597, 0.0973, 0.6572]], "relaxed_in": "r²SCAN", "starting_structure": "a calculated one from the Open Quantum Materials Database"}, "ground_state": {"method": "r²SCAN", "program": "our DFT code", "energy_above_hull_meV_per_atom": 72, "magnetic_order": "none"}, "notes_on_the_results": {"notes": ["The remaining notes are on the crystal's structure and ground state.", "In our tests on compounds of Rh, Ir, Pd, Pt or Au with oxygen or a halogen, so narrow a gap in r²SCAN was typically 45 to 65% narrower than HSE06's, which may itself be too wide."]}, "run_times": {"this_property": ["Our DFT code, r²SCAN single point with density of states (13 atoms, 180 k-points, 1,080-point k-mesh for the density of states): 41 s on 16 vCPUs (AMD EPYC)."]}}